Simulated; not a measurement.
{"formula": "SrYAgS3", "space_group": "P2_1/m", "property": "electric field gradients and quadrupole couplings", "method": {"name": "r²SCAN", "program": "dft", "known_error": "In our tests on 74 crystals, 83 quadrupole couplings of various elements lay typically 10% from the measured ones, and within 25% four times in five, though small ones can be far off."}, "notes": ["The gradients are for atoms at rest. Vzz is the tensor's principal value of largest size. A coupling is the size of eQVzz/h, for the isotope's tabulated quadrupole moment Q (Stone, IAEA, INDC(NDS)-0833, 2021). A site's number counts its element's sites in the structure's order.", "The remaining notes are on the crystal's structure and ground state.", "r²SCAN puts Cu's and Ag's filled d levels too high, so such a compound's gap is typically 0.6 to 1.1 eV too narrow, and can close."], "caution": "Some of these results are doubtful; see the notes after them.", "values": {"sites": {"Ag": {"Vzz_1e21_V_per_m2": 4.87, "asymmetry": 0.1}, "Sr": {"Vzz_1e21_V_per_m2": 1.61, "asymmetry": 0.36, "isotope": "87Sr", "quadrupole_coupling_size_MHz": 11.9, "highest_NQR_line_MHz": 1.96}, "Y": {"Vzz_1e21_V_per_m2": 2.12, "asymmetry": 0.93}, "S1": {"Vzz_1e21_V_per_m2": 4.01, "asymmetry": 0.17, "Vzz_axis": "along c (towards a neighbouring Ag)", "isotope": "33S", "quadrupole_coupling_size_MHz": 6.73, "highest_NQR_line_MHz": 3.38}, "S2": {"Vzz_1e21_V_per_m2": -1.76, "asymmetry": 0.22, "Vzz_axis": "towards a neighbouring Y", "isotope": "33S", "quadrupole_coupling_size_MHz": 2.96, "highest_NQR_line_MHz": 1.49}, "S3": {"Vzz_1e21_V_per_m2": -5.36, "asymmetry": 0.91, "Vzz_axis": "towards a neighbouring Y", "isotope": "33S", "quadrupole_coupling_size_MHz": 9.0, "highest_NQR_line_MHz": 5.08}}}, "structure": {"cell": {"a": 8.208, "b": 4.027, "c": 8.9, "beta": 104.22}, "sites": [["Ag", "2e", 0.0955, 0.25, 0.0861], ["Sr", "2e", 0.1981, 0.25, 0.7373], ["Y", "2e", 0.6732, 0.25, 0.6651], ["S", "2e", 0.1042, 0.25, 0.3708], ["S", "2e", 0.5606, 0.25, 0.346], ["S", "2e", 0.7456, 0.25, 0.986]], "relaxed_in": "r²SCAN", "starting_structure": "a calculated one from the Alexandria database"}, "ground_state": {"method": "r²SCAN", "program": "dft", "energy_above_hull_meV_per_atom": 22, "magnetic_order": "none"}, "notes_on_the_results": {"notes": ["By Löwdin's projections, S1's p orbital along the axis of Vzz holds 1.59 electrons, and the two across it 1.64 each on average; S2's p orbital along the axis of Vzz holds 1.63 electrons, and the two across it 1.60 each on average; S3's p orbital along the axis of Vzz holds 1.66 electrons, and the two across it 1.60 each on average. These counts move charge from anions to cations, so they compare only between sites with like neighbours, and to about 0.03 electron. In our tests an imbalance of under 0.2 electron followed the gradient poorly.", "Where the asymmetry is near 1, Vzz's sign and axis say little.", "The remaining notes are on the crystal's structure and ground state.", "Another structure of this formula, one from OQMD in space group C2/m, lies 19 meV per atom below the crystal."]}, "run_times": {"this_property": ["r²SCAN single point with electric field gradients (12 atoms, 144 k-points): 18 s on 4 vCPUs (AMD EPYC).", "r²SCAN single point (12 atoms, 144 k-points): 24 s on 4 vCPUs (AMD EPYC).", "Together these used 2.8 vCPU-minutes."]}}